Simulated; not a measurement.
{"formula": "Sc2CoSi2", "space_group": "Pbam", "property": "Bader charges", "method": {"name": "r²SCAN, with Bader's analysis of the density", "program": "our DFT code", "known_error": "In our tests on over 100 crystals, our DFT code's and VASP's mean charges of an element differed by 0.01 e in the median, and by about 0.3 e at most, in perchlorates, where our DFT code's match a calculation with all the electrons."}, "notes": ["A Bader charge is not an oxidation state: in a salt it's usually smaller, and in an alloy it also counts how the atoms share the space.", "Our own script averages the atoms' charges, and gives any maximum of the density on a bond between two like atoms of a non-metal or metalloid to those atoms.", "Electrons between the atoms, as in an electride, count as an atom's unless the density has a maximum there.", "The remaining notes are on the crystal's structure and ground state.", "r²SCAN puts the magnetic metals Cr, Fe and Co too low in energy beside many of their compounds, so one that has been made can seem unstable, most of all where that element is among its competing phases.", "r²SCAN can give a metal moments that are too large, or that the real one lacks, and can choose the wrong order."], "caution": "The crystal's structure or ground state is in some doubt; see the notes after the results.", "values": {"mean_charges_e": {"Sc": 1.47, "Co": -0.88, "Si": -1.03}, "mean_basin_volumes_Å3": {"Sc": 11.1, "Co": 17.5, "Si": 19.6}}, "structure": {"cell": {"a": 5.952, "b": 6.309, "c": 4.205}, "sites": [["Sc", "4g", 0.208, 0.361, 0], ["Co", "2b", 0, 0, 0.5], ["Si", "4h", 0.1337, 0.645, 0.5]], "relaxed_in": "r²SCAN", "starting_structure": "a calculated one from the Alexandria database"}, "ground_state": {"method": "r²SCAN", "program": "our DFT code", "energy_above_hull_meV_per_atom": 94, "magnetic_order": "antiferromagnetic"}, "notes_on_the_results": {"notes": ["The remaining notes are on the crystal's structure and ground state.", "The crystal's relaxation began in space group P4/mbm with 10 atoms in the primitive cell, and didn't keep that symmetry.", "Another structure of this formula, one from the Materials Project in space group C2/m, lies 91 meV per atom below the crystal.", "Against the structure on which the magnetic orders were first compared, the lowest one's relaxation strains the crystal by up to 4.4% and shifts atoms by up to 0.31 Å."]}, "run_times": {"this_property": ["Our DFT code, r²SCAN single point with Bader charges (20 atoms, 288 k-points, spin-polarised): 1.9 min on 16 vCPUs (Intel Xeon)."]}}